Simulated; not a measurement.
{"formula": "YNi7O12", "space_group": "Im-3", "property": "magnetic ordering temperature, exchange couplings and magnons", "method": {"name": "r²SCAN linear response, with a classical Monte Carlo", "program": "The DFT code and UppASD 6.0.2"}, "notes": ["The spins are turned slightly, with all the electrons free to relax, and the energy is mapped on E = −Σ J e·e over pairs of unit vectors, so a positive J favours parallel spins.", "The response leaves out the U with which the crystal was relaxed.", "The Curie–Weiss temperature is much rougher than an ordering temperature, and can have the wrong sign where couplings compete.", "A coupling's neighbours are the number of such pairs that an atom of its first site has, on average.", "An element's sites are numbered as they come in the structure.", "The remaining notes are on the crystal's structure and ground state.", "r²SCAN+U can choose the wrong magnetic order, or give one to a crystal that really has none."], "caution": "Some of these results are doubtful; see the notes after them.", "structure": {"cell": {"a": 7.189}, "sites": [["Y", "2a", 0, 0, 0], ["Ni", "6b", 0, 0.5, 0.5], ["Ni", "8c", 0.25, 0.25, 0.25], ["O", "24g", 0, 0.1744, 0.3071]], "relaxed_in": "r²SCAN+U (U = 2.4 eV on Ni)", "starting_structure": "a calculated one from the Open Quantum Materials Database"}, "values": {"curie_temperature_K": 444, "mean_field_temperature_K": 653, "curie_weiss_temperature_K": 393, "model_keeps_the_order": true, "magnon_bandwidth_meV": 837, "spin_wave_stiffness_meV_Å2": 391, "exchange_stiffness_pJ_per_m": 5.9, "mean_spins_with_what_they_induce_μB": {"Ni1": 1.1, "Ni2": 0.92}, "chief_couplings": [{"pair": "Ni1–Ni2", "distance_Å": 3.11, "neighbours": 8, "J_meV": 1.9}, {"pair": "Ni1–Ni2", "distance_Å": 5.96, "neighbours": 16, "J_meV": 0.4}, {"pair": "Ni1–Ni2", "distance_Å": 5.96, "neighbours": 8, "J_meV": 0.0}, {"pair": "Ni1–Ni1", "distance_Å": 3.59, "neighbours": 4, "J_meV": 1.5}, {"pair": "Ni2–Ni2", "distance_Å": 3.59, "neighbours": 6, "J_meV": 30.6}, {"pair": "Ni2–Ni2", "distance_Å": 5.08, "neighbours": 6, "J_meV": -1.2}, {"pair": "Ni2–Ni2", "distance_Å": 5.08, "neighbours": 6, "J_meV": -0.5}, {"pair": "Ni2–Ni2", "distance_Å": 7.19, "neighbours": 6, "J_meV": -1.1}]}, "ground_state": {"method": "r²SCAN+U", "program": "dft", "energy_above_hull_meV_per_atom": 72, "magnetic_order": "ferromagnetic"}, "notes_on_the_results": {"notes": ["An oxide or a halide without a gap is often a false metal, whose couplings can be far from the real crystal's.", "In this calculation it is a metal.", "All of one atom's couplings add up to: Ni1 +26.4, Ni2 +183 meV. The model fades them out between 12 and 24 Å, and each sum is of the faded ones, though the chief couplings are given whole.", "In the model this order is stable against every small turn, so no spiral, canting or other order lies lower.", "Moments this small change their size as they turn, which the model leaves out, so the temperatures may be wrong by a factor of two or more.", "The magnons are from linear spin-wave theory without anisotropy. The higher magnons would be broadened by the electrons' spin flips. The model holds these small moments at a fixed size, so its magnons may be far off.", "The response is on a k-mesh of 512 points, with a smearing of 0.1 eV.", "A metal's distant couplings converge slowly. In our test on 142 metals of up to 16 atoms, by the force theorem, a k-mesh 1.5 times as fine, with the couplings faded out by 36 Å, changed the mean-field temperature by a median 1%. It changed those stiffnesses and magnon speeds that we would give as values by a median 3%, and one in ten by over 14%, and it reversed the order's stability against small turns in 9 of the metals.", "The remaining notes are on the crystal's structure and ground state.", "The Ni ions lie on a symmetry axis and, by a rough count from the net moment, may have their d level partly filled, and no run started from a Jahn–Teller distortion that alternates from ion to ion. So r²SCAN+U could have missed a gap that needs such a distortion, or an order of the orbitals or charges.", "The crystal comes out as a metal with its U, which suits insulators: a U favours moments, and an order of charges or orbitals that would open a gap can be missed."]}, "run_times": {"this_property": ["r²SCAN single point (20 atoms, 5×5×5 k-mesh, spin-polarised, light settings): 17 s on 4 vCPUs (AMD EPYC).", "r²SCAN single point with exchange couplings (20 atoms, 8×8×8 k-mesh, spin-polarised): 16 min on 8 vCPUs (Intel Xeon).", "UppASD, classical Heisenberg Monte Carlo temperature scan with the model's ground state and spin waves (7 spins and 7,497 couplings per cell, supercells of some thousands of spins): 5.6 min on 4 vCPUs (AMD EPYC).", "Together these used 2.5 vCPU-hours."]}}